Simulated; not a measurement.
{"material": "amorphous As₁₉Se₄₇Te₃₄", "family": "infrared chalcogenide glasses", "design": {"base": "Se", "second": "As", "second_percent": 19, "third": "Te", "third_percent": 34, "fourth": null, "fourth_percent": 0}, "nominal_atomic_percent": {"As": 19.0, "Se": 47.0, "Te": 34.0}, "method": "One cell of this glass. A learned potential (a NEP) made a melt of about 100 atoms at 1400 K. The DFT code then cooled it on r²SCAN+rVV10's own forces, from 1200 to 300 K at 14 K/ps under 0.3 GPa, at Γ, with large-core PAW datasets, a cutoff of 300 eV, a smearing of 0.15 eV, steps of 10 fs and a loose convergence of the electrons. It then relaxed the atoms and the volume at 0 K, with its usual datasets. One cell's values scatter about the glass's. The load was chosen to bring six trial glasses near their measured densities when a learned potential cooled them. So fast a quench leaves more disorder than a real glass has, and the composition may really crystallise or unmix. The DFT code calculated the cells in r²SCAN+rVV10 at Γ, without spin. A cell counts as relaxed if no force is over 0.15 eV/Å. A learned potential proposes how the ions follow a strain or a field, and directions in which it slides are pinned. That can leave one cell's modulus a fifth too high. The moduli are Voigt's averages, an upper bound. Neighbours are counted within 0.4 Å of the sum of their covalent radii but not across four-membered rings, and their means are over the atoms. The mean bond length averages each kind of bond's median. The formation energy is from the elements' crystals, in the same build and at the same cutoff but on their own k-meshes, with no correction. The electrons' responses are plain r²SCAN's. ε∞ and the Born charges are by perturbation theory, on a shifted 2×2×2 mesh. The spectrum is the DFT code's, of independent electrons on a 2×2×2 mesh, with the empty bands raised by HSE06's shift. Tauc's line is fitted where α is 100,000 to 400,000 per cm. The index is at 1550 nm, from that spectrum alone. The index leaves out the defects' absorption, below the Tauc gap or under 0.25 eV in r²SCAN. From that cut up to the foot of the range of Tauc's fit, or to 0.2 eV above the cut if that is higher, ε₂ is capped by a curve of Tauc's form, (1 − cut/E)², which is scaled to meet the spectrum there, so that ε₂ falls to zero with no step. That shape is a choice. The cut, and the share of ε₂ that the cap keeps, are the whole glass's. A nearly gapless cell's index can be a fifth from the others'. In plain r²SCAN this cell's gap is 0.41 eV at Γ, but 0.17 eV on the spectrum's mesh, so a gap at Γ overstates its band gap.", "check_against_measurements": "None of these values has been checked against measurements.", "atoms_in_the_cell": {"As": 18, "Se": 46, "Te": 33}, "density_g_per_cm3": 4.927, "youngs_modulus_gpa": null, "mean_coordination": 2.289, "mean_bond_length_angstrom": 2.557, "formation_energy_ev_per_atom": 0.048, "refractive_index": 3.466, "tauc_gap_ev": 0.942, "bulk_modulus_gpa": null, "shear_modulus_gpa": null, "hse06_gap_between_levels_at_gamma_ev": 0.632, "failures": ["It gave no response to a field. Its gap in r²SCAN is under 0.25 eV, at Γ or on a 2×2×2 mesh, which is too narrow for a response to a field."], "structure_relaxed_by_dft": {"cubic_cell_side_angstrom": 14.577, "positions_angstrom": {"As": [[1.101, 13.824, 10.031], [13.315, 5.587, 7.651], [14.103, 8.386, 5.701], [10.663, 5.422, 10.188], [12.996, 5.023, 12.458], [0.256, 2.616, 8.416], [8.155, 6.456, 7.542], [11.007, 10.509, 6.026], [4.53, 13.137, 10.083], [13.49, 2.027, 0.719], [14.112, 8.707, 11.806], [12.557, 1.424, 12.107], [11.158, 12.189, 13.942], [5.178, 5.539, 13.485], [3.684, 1.7, 9.118], [7.366, 9.701, 5.888], [2.507, 5.058, 1.043], [7.553, 0.027, 13.79]], "Se": [[11.301, 6.771, 8.307], [10.206, 7.344, 11.641], [14.113, 6.468, 10.832], [13.077, 6.09, 5.319], [12.289, 11.119, 1.244], [14.081, 0.343, 8.557], [14.261, 3.138, 11.675], [5.783, 0.548, 9.427], [8.117, 11.113, 12.17], [4.88, 1.505, 5.288], [2.8, 13.189, 8.4], [2.555, 2.886, 14.203], [8.646, 14.003, 1.294], [14.479, 5.808, 14.23], [12.575, 9.593, 4.325], [2.373, 0.979, 11.092], [12.345, 9.869, 10.68], [11.677, 3.465, 4.107], [8.053, 3.709, 3.812], [1.127, 4.705, 2.961], [6.955, 10.255, 3.51], [10.64, 5.548, 0.585], [4.626, 3.722, 10.066], [1.163, 9.767, 0.498], [9.45, 0.295, 12.413], [5.907, 6.497, 1.064], [4.082, 10.429, 12.663], [6.25, 7.05, 12.067], [12.507, 11.98, 7.245], [11.497, 2.557, 13.992], [12.474, 0.728, 2.458], [13.915, 14.529, 13.384], [7.099, 8.402, 8.66], [2.046, 11.26, 13.238], [6.975, 2.107, 6.049], [0.867, 8.665, 3.715], [5.736, 11.296, 9.132], [10.254, 12.215, 4.449], [9.745, 10.249, 13.639], [10.715, 7.484, 1.894], [0.961, 3.0, 6.045], [9.171, 11.716, 7.817], [6.525, 12.488, 13.291], [6.135, 5.62, 6.563], [8.066, 0.027, 5.731], [12.569, 3.298, 7.92]], "Te": [[8.657, 6.35, 13.399], [4.83, 1.7, 14.104], [9.863, 5.217, 4.618], [1.592, 1.309, 2.649], [9.419, 10.613, 2.687], [9.194, 13.297, 10.224], [5.303, 11.278, 6.581], [3.423, 8.287, 4.226], [1.023, 14.502, 5.011], [6.521, 7.48, 4.725], [6.918, 3.538, 13.365], [3.529, 8.812, 7.08], [0.794, 11.953, 3.901], [5.4, 1.597, 2.467], [3.251, 4.105, 6.337], [12.992, 12.049, 12.017], [2.53, 5.139, 10.24], [2.092, 6.317, 7.655], [12.749, 8.67, 0.651], [3.158, 8.25, 0.885], [6.36, 13.556, 2.477], [13.299, 4.753, 1.747], [4.691, 4.814, 2.563], [8.267, 4.66, 9.406], [9.564, 1.297, 9.194], [2.128, 13.682, 1.016], [0.291, 11.292, 6.66], [3.542, 12.068, 2.679], [10.29, 0.926, 6.607], [3.462, 8.326, 11.188], [10.103, 1.842, 2.799], [9.279, 9.633, 9.291], [1.262, 9.433, 9.954]]}}, "notes_on_the_results": {"why_null": "Values of youngs_modulus_gpa, bulk_modulus_gpa and shear_modulus_gpa that aren't known to be sound are left out."}, "run_times": ["melt and quench on a learned NEP in LAMMPS, and an anneal on PET-MAD-S 1.6, of which only 4 hot melts are used here, 6 runs (97 to 103 atoms): 700 to 792 s each on 4 vCPUs (AMD EPYC).", "r²SCAN+rVV10 dynamics in the DFT code, for one of a quench's four stages, 16 runs (97 to 103 atoms): 161 to 307 s each on one H100.", "r²SCAN+rVV10 relaxation, 4 runs (97 to 103 atoms): 186 to 811 s each on 8 vCPUs (AMD EPYC, Intel Xeon).", "r²SCAN optical spectrum and HSE06 levels in the DFT code, 4 runs (97 to 103 atoms): 152 to 358 s each on 16 vCPUs (AMD EPYC, Intel Xeon).", "r²SCAN+rVV10 elastic constants in the DFT code, with the ions' moves proposed by the learned potential PET-MAD-S 1.6, 4 runs (97 to 103 atoms): 213 to 479 s each on 16 vCPUs (AMD EPYC, Intel Xeon).", "r²SCAN response to a field in the DFT code, 3 runs (97 to 103 atoms): 25 to 26 s each on one H100.", "r²SCAN+rVV10 force constants in the DFT code, along moves proposed by the learned potential PET-MAD-S 1.6, 3 runs (97 to 103 atoms): 143 to 183 s each on 16 vCPUs (AMD EPYC, Intel Xeon)."]}